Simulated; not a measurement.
{"formula": "Sr2InUS6", "space_group": "R3", "property": "magnetic ground state among collinear orders", "method": {"name": "r²SCAN+rVV10", "program": "dft", "known_error": "On compounds of Ce, Yb and the actinides in our tests, it told rightly whether a magnet has a net moment or is an antiferromagnet in 29 of 41, and gave moments to 30 of 43 that have no magnetic order. Its competing phases and elements may have used any of our builds. Put on one zero, their energies agreed within 0.13 meV per atom in nine of ten, but about one magnetic run in fifty ended in another state."}, "notes": ["The moments are spins alone, and a site's is that within a sphere whose radius is about 0.4 of its atom's shortest bond.", "A label such as S1 counts that element's sites, in the structure's order.", "The values with spin–orbit coupling rest on a further run, with no atom moved and the spins started along c. All the others leave it out. A small change in an actinide's spin doesn't show that the coupling matters little.", "A partly filled 5f shell has several states in r²SCAN, and a calculation can end in one that is up to 0.1 eV per atom above the lowest, with another gap and another ranking of the magnetic orders.", "The moments on uranium are the spins alone, without the orbital moment, which opposes the spin and is usually as large or larger. The real moments on uranium, and their order, may be quite different, or they may vanish.", "r²SCAN puts the filled 5f levels of uranium too high and the empty ones too low, so the real gap may be much wider than r²SCAN's.", "With spin–orbit coupling a gap in r²SCAN+rVV10 is usually too narrow, so it needn't be nearer the real one than the gap without."], "caution": "Some of these results are doubtful; see the notes after them.", "structure": {"cell": {"a": 7.115, "c": 17.4}, "sites": [["Sr", "3a", 0, 0, 0], ["Sr", "3a", 0, 0, 0.494], ["In", "3a", 0, 0, 0.2235], ["U", "3a", 0, 0, 0.7203], ["S", "9b", 0.0781, 0.7336, 0.2974], ["S", "9b", 0.0807, 0.3414, 0.7986]], "relaxed_in": "r²SCAN+rVV10", "starting_structure": "a calculated one from the Alexandria database"}, "values": {"magnetic_order": "antiferromagnetic", "kind_of_order_is_decided_in_this_method": true, "net_moment_μB_per_formula_unit": 0.0, "site_moments_μB": {"U": [1.18, -1.18], "S1": [0.03, -0.03], "S2": [0.03, -0.03]}, "with_spin_orbit": {"sizes_of_spin_moments_μB": {"U": 1.07}}, "without_it_on_the_same_k_points": {"sizes_of_spin_moments_μB": {"U": 1.18}}, "list_of_orders": [{"order": "the ground state's order (spins opposed in half of the U–U pairs at 7.11 Å)", "energy_meV_per_magnetic_atom": -3.7}, {"order": "spins opposed in 2/3 of the U–U pairs at 7.11 Å", "energy_meV_per_magnetic_atom": -3.6}, {"order": "parallel spins", "energy_meV_per_magnetic_atom": 0}, {"order": "no moments", "energy_meV_per_magnetic_atom": 654}]}, "ground_state": {"method": "r²SCAN+rVV10", "program": "dft", "energy_above_hull_meV_per_atom": 51}, "notes_on_the_results": {"notes": ["By their coarse meshes of k-points, the list's energies can be several meV off.", "Spins are opposed in half of the U–U pairs at 7.11 Å and in all at 10.06 Å. The spins form alternating (001) layers, 5.8 Å apart. With its spins parallel, the net moment is 1.00 μB per formula unit, which counts the spin outside the spheres too.", "This is the lowest state found from five collinear starts. The list's distances and energies, per U, are from rougher runs with fewer k-points, on the structure relaxed from parallel spins. With the full k-points, and relaxed only where that promised a gain, this state lies 3.7 meV per U below parallel spins. Relaxing this order promised next to no gain, so its structure is the one to which the parallel start relaxed. In the list, the state at +654 is a metal."]}}